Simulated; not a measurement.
{"formula": "TiS2", "space_group": "P-3m1", "property": "relaxed structure and ground state", "method": {"name": "LDA", "program": "dft", "in_general": "The crystal is relaxed with density functional theory in a plane-wave PAW code, using LDA, the local density approximation, with spin. DFT starts from a learned potential's guess (PET-MAD or PET-OMat) where that lies near the starting structure, and from the starting structure too where the guess goes far. A few collinear magnetic orders are tried wherever a moment survives, and the relaxation keeps the starting symmetry unless such an order lowers it. All this is at 0 K, for perfectly ordered crystals, without zero-point energy, spin–orbit coupling, a Hubbard U or long-range dispersion forces.", "caveats": ["Its PAW files were made for PBE, and in tests two programs' LDA formation energies typically differed by 0.01 eV per atom, and by 0.02 in oxides."]}, "values": {"volume_Å3_per_atom": 17.26, "density_g_per_cm3": 3.59, "formation_energy_eV_per_atom": -1.394, "band_gap_eV": 0.0, "magnetic_order": "none"}, "structure": {"cell": {"a": 3.316, "c": 5.436}, "sites": [["Ti", "1a", 0, 0, 0], ["S", "2d", "1/3", "2/3", 0.2613]], "relaxed_in": "LDA", "starting_structure": "a measured one from the Crystallography Open Database", "before_relaxation": {"space_group": "P-3m1", "cell": {"a": 3.412, "c": 5.695}, "sites": [["Ti", "1a", 0, 0, 0], ["S", "2d", "1/3", "2/3", 0.25]]}}, "measured": ["Measured at an unlisted temperature: a = 3.412 Å and c = 5.695 Å (Ehrlich, Zeitschrift für anorganische und allgemeine Chemie 260, 1, 1949; COD 1537865). The relaxed volume is 9.8% smaller. In the measured cell, the relaxed fractional coordinates put every atom within 0.07 Å of its measured place."], "notes_on_the_results": {"notes": ["Relaxed TiS₂: space group P-3m1, 3 atoms in the primitive cell, 17.26 Å³ per atom, 3.59 g/cm³", "Neighbours: Ti has 6 S at 2.38 Å [TiS₆ octahedron]. S has 3 Ti at 2.38 Å. The shortest Ti–Ti distance is 3.32 Å.", "The strongest bonds, judged by their lengths, form layers, and the shortest contact between those is S–S at 3.23 Å.", "Formation energy: −1.394 eV per atom, from ω-Ti (space group P6/mmm; LDA puts this form 24 meV per atom lower than hcp Ti) and orthorhombic S₈ (space group Fddd).", "Magnetism: no moments. No lower state came from starting with parallel spins.", "Band gap (LDA): none, as the valence and conduction bands overlap, by at least 0.55 eV. The density of states at the Fermi level, averaged over about 0.1 eV, is 0.21 per eV per atom."]}, "run_times": {"this_calculation": ["LDA single point, 4 runs (3 atoms): from 3 s (196 k-points, spin-polarised) to 4 s (756 k-points, spin-polarised, light settings) on 4 vCPUs (AMD EPYC), summing to 13 s.", "LDA relaxation, 3 runs (3 atoms): from 4 s (847 k-points, 2 steps) to 13 s (4,356 k-points, 7 steps) on 4 vCPUs (AMD EPYC), summing to 23 s.", "LDA single point with band energies, 3 runs (3 atoms, 972 k-points): from 5 s (bands at 429 k-points) to 13 s (bands at 1,711 k-points) on 4 vCPUs (AMD EPYC), summing to 23 s.", "Together these used 3.9 vCPU-minutes."]}}